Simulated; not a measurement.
{"formula": "ThGeI6", "space_group": "P-31m", "property": "electric field gradients and quadrupole couplings", "method": {"name": "r²SCAN+rVV10", "program": "dft", "known_error": "In our tests on 74 crystals, 83 quadrupole couplings of various elements lay typically 10% from the measured ones, and within 25% four times in five, though small ones can be far off."}, "notes": ["The gradients are for atoms at rest. Vzz is the tensor's principal value of largest size. A coupling is the size of eQVzz/h, for the isotope's tabulated quadrupole moment Q (Stone, IAEA, INDC(NDS)-0833, 2021).", "Spin–orbit coupling is left out, which can move the gradients at and beside Th and I. In our tests it moved some heavy elements' by next to nothing, and Bi's in Bi₂Se₃ by over half.", "We haven't compared a gradient at Th with measurement, so the known error doesn't cover it.", "The remaining notes are on the crystal's structure and ground state.", "The gap of a halide in r²SCAN+rVV10 is typically 25 to 35% too narrow, by our tests."], "caution": "Some of these results are doubtful; see the notes after them.", "values": {"sites": {"Th": {"Vzz_1e21_V_per_m2": -7.71, "asymmetry": 0.0, "isotope": "229Th", "quadrupole_coupling_size_MHz": 580, "highest_NQR_line_MHz": 174}, "Ge": {"Vzz_1e21_V_per_m2": -2.17, "asymmetry": 0.0, "isotope": "73Ge", "quadrupole_coupling_size_MHz": 10.3, "highest_NQR_line_MHz": 1.72}, "I": {"Vzz_1e21_V_per_m2": 22.1, "asymmetry": 0.98, "isotope": "127I", "quadrupole_coupling_size_MHz": 367, "highest_NQR_line_MHz": 97.5}}}, "structure": {"cell": {"a": 7.344, "c": 7.415}, "sites": [["Th", "1a", 0, 0, 0], ["Ge", "1b", 0, 0, 0.5], ["I", "6k", 0.3302, 0, 0.2554]], "relaxed_in": "r²SCAN+rVV10", "starting_structure": "a calculated one from the Alexandria database"}, "ground_state": {"method": "r²SCAN+rVV10", "program": "dft", "energy_above_hull_meV_per_atom": 52, "magnetic_order": "none"}, "notes_on_the_results": {"notes": ["By Löwdin's projections, I's p orbital along the axis of Vzz holds 1.63 electrons, and the two across it 1.78 each on average. These counts move charge from anions to cations, so they compare only between sites with like neighbours, and to about 0.03 electron. In our tests an imbalance of under 0.2 electron followed the gradient poorly.", "Where the asymmetry is near 1, Vzz's sign and axis say little.", "The remaining notes are on the crystal's structure and ground state.", "The crystal's relaxation began in space group C2/m with 8 atoms in the primitive cell, and ended within 0.03 Å of the higher symmetry of space group P-31m."]}, "run_times": {"this_property": ["r²SCAN+rVV10 single point with electric field gradients (8 atoms, 5×5×5 k-mesh): 59 s on 4 vCPUs (Intel Xeon).", "r²SCAN+rVV10 single point (8 atoms, 5×5×5 k-mesh): 78 s on 4 vCPUs (Intel Xeon).", "Together these used 9.1 vCPU-minutes."]}}